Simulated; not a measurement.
{"material": "amorphous SiO₂/largely crystalline HfO₂ with an oxide layer of 75% Zr and 25% La", "family": "dipole layers between amorphous silica and largely crystalline hafnia", "design": {"dopant": "La", "codopant": "Zr", "share": 75}, "added_cations_1e14_per_cm2": {"La": 1.81, "Zr": 5.44}, "method": "Learned potentials made this structure. NEP89 quenched the two films, and PET-MAD relaxed them, and then, with every mass set to 25 u, melted the middle of the stack at 5000 K, held it at 3200 K for 4.5 ps, cooled it to 1400 K in 9 ps and then to 100 K, and relaxed it. r²SCAN at 500 eV (PAW, Γ point, dipole correction) then relaxed it for up to 12 steps, towards 0.12 eV/Å. Atoms tagged 0 stayed where the potentials put them, and those tagged 2 moved as one body. The undoped stacks' and crystalline oxides' values were calculated beforehand in the DFT code, with the same PAW files. A threshold shift is the vacuum step of a blank, which is the same stack with a layer of HfO₂, less this stack's.", "check_against_measurements": "This method missed its check: for six elements, differences between mean shifts were 0.32 V off, where 0.25 was allowed and predicting no change gives 0.44. That supports a large change's direction, and not its size. The other quantities are unchecked. No measured shift was compared for Zr.", "limits": "There is no silicon channel, gate metal or fixed charge, and the layer was put at the interface by hand. The potentials have no explicit long-range electrostatics. PET-MAD's energies favour large dipoles more than r²SCAN's do, so it probably exaggerates differences between layers. The slab's free faces can set its gap. The melt's height is fixed by an assumed volume for each oxide, which the added thickness mostly repeats.", "note": "This is one small glass. Its step scatters from glass to glass by 0.6 to 1.2 V, depending on the layer, so only the mean of many is a prediction. A state's shares are as the DFT code divides it among the atoms, and another division would give other shares.", "zero_of_the_shifts": "The blank only adds HfO₂ to HfO₂, which should shift nothing, yet its vacuum step lies 0.26 ± 0.05 V from that of the stack with no layer, for an unknown cause. So the zero of these shifts is unsure by about that much, and those from the blank were mostly more negative than the measured ones. This layer's mean shift is negative from the blank and positive from the stack with no layer, so the calculation doesn't show which way it moves a threshold.", "threshold_shift_of_all_cells_V": {"mean": -0.254, "standard_error": 0.067, "cells": 128, "mean_from_the_stack_with_no_layer": 0.01}, "r2SCAN": {"vacuum_step_hafnia_less_silica_eV": -0.354, "slab_gap_eV": 4.155, "highest_filled_state_shares": {"O": 0.94, "Si": 0.0, "Hf": 0.04, "Zr": 0.02, "La": 0.0}, "lowest_empty_state_shares": {"O": 0.35, "Si": 0.01, "Hf": 0.29, "Zr": 0.17, "La": 0.17}, "threshold_shift_V": -1.341, "largest_force_left_eV_per_angstrom": 0.059, "dopants": {"La": {"effective_coordination_number": 5.08, "oxygen_bond_angstrom": 2.412, "share_of_its_oxygens_on_Si": 0.5, "share_of_its_oxygens_on_Hf": 0.58}, "Zr": {"effective_coordination_number": 5.55, "oxygen_bond_angstrom": 2.089, "share_of_its_oxygens_on_Si": 0.28, "share_of_its_oxygens_on_Hf": 0.72}}, "Si_O_Si_bridges": 42, "oxygens_on_one_Si": 12, "O_O_bonds": 0}, "structure_from_the_learned_potentials": {"cell_angstrom": [10.5, 10.5, 29.0], "elements": "O O O O O Si Si O O O O O O O Si O O Si O O O Si Si Si Si O O Si O O O Si O Si O O O O O O O Si O O O Si O Si O O Si Si O O Si O Si O O Si Si O O O Si O Si O O Si O Si O O O O Hf Hf O Hf Hf O O O O O O O O Hf O O Hf Hf O Hf O Hf Hf O O O Hf O Hf Hf O Hf O Hf O O O O Hf O Hf Hf O Hf O Hf O Hf O O O O O O O O O O O O O O O Hf Hf Hf O O O O O O Zr O O Zr O Zr O Zr Zr O O O Zr O O La La O O", "tags": "00010000110000011110000101110100111110010010011010111110110100111001111021121221221111122221212221111121122211212212122211121112221211222121211211111111111111111111111", "positions_angstrom": [[8.595, 2.858, 5.291], [7.49, 2.323, 7.601], [4.572, 2.184, 7.886], [4.926, 7.046, 12.443], [8.938, 7.068, 8.542], [7.246, 3.088, 6.192], [4.482, 1.883, 6.296], [7.182, 4.684, 6.475], [8.74, 1.669, 14.318], [4.116, 0.366, 9.81], [0.291, 10.341, 7.956], [3.583, 8.041, 5.839], [9.866, 8.601, 6.25], [5.073, 6.066, 6.403], [10.054, 2.414, 5.893], [0.624, 4.677, 11.794], [3.438, 5.213, 10.042], [4.752, 1.787, 9.46], [6.885, 3.512, 14.403], [5.875, 2.416, 5.612], [7.478, 7.368, 6.441], [3.532, 6.531, 6.443], [8.811, 2.454, 8.523], [5.606, 8.049, 11.432], [6.568, 6.095, 6.978], [8.358, 3.576, 9.604], [2.139, 9.135, 10.458], [10.231, 4.654, 15.711], [2.935, 6.519, 7.964], [3.917, 2.793, 10.388], [10.207, 0.818, 5.555], [3.209, 9.513, 6.427], [4.184, 4.434, 12.473], [0.757, 8.956, 11.269], [0.718, 9.716, 12.688], [0.817, 5.815, 16.135], [9.05, 1.15, 9.439], [2.65, 5.409, 5.63], [6.499, 6.269, 8.599], [6.296, 1.877, 9.984], [4.184, 0.282, 6.051], [2.167, 3.931, 6.17], [0.88, 5.722, 9.466], [8.343, 9.506, 8.068], [10.048, 2.59, 7.503], [7.796, 6.576, 9.623], [4.811, 5.096, 15.404], [9.527, 10.202, 8.965], [8.897, 5.881, 10.706], [0.786, 3.398, 5.467], [4.395, 4.242, 10.933], [0.901, 3.921, 13.234], [9.984, 9.424, 10.313], [4.653, 8.443, 10.194], [0.071, 5.861, 10.848], [2.064, 4.099, 7.805], [3.489, 9.411, 9.603], [1.004, 2.312, 13.214], [1.741, 9.798, 5.831], [7.111, 3.158, 10.603], [8.673, 8.107, 7.273], [3.147, 9.31, 8.029], [0.296, 7.368, 11.49], [7.736, 9.585, 14.578], [6.356, 10.063, 13.828], [3.262, 2.797, 5.766], [2.335, 5.307, 8.876], [7.041, 7.516, 10.747], [7.772, 2.827, 12.024], [7.484, 2.305, 13.543], [2.745, 6.632, 18.611], [0.245, 10.005, 6.365], [3.702, 2.83, 23.642], [4.723, 2.829, 19.933], [7.309, 2.537, 19.6], [1.261, 2.829, 23.703], [8.47, 0.838, 19.675], [2.41, 4.579, 23.277], [8.91, 8.078, 21.688], [3.886, 10.233, 16.24], [10.322, 6.328, 22.178], [8.951, 9.834, 23.639], [4.657, 6.355, 20.026], [7.03, 4.239, 17.636], [2.213, 4.434, 14.072], [4.69, 9.97, 20.083], [9.877, 2.704, 20.118], [8.95, 2.833, 23.641], [6.509, 2.831, 23.696], [2.409, 1.079, 23.276], [6.19, 1.081, 21.877], [4.318, 1.255, 17.712], [7.656, 4.58, 23.27], [3.411, 4.559, 19.579], [1.261, 9.827, 23.701], [10.324, 2.83, 22.172], [8.913, 1.087, 21.685], [0.557, 2.863, 18.516], [3.275, 1.05, 19.535], [7.48, 9.657, 19.689], [10.365, 6.658, 20.082], [6.431, 6.86, 16.789], [2.409, 8.078, 23.278], [4.292, 8.605, 17.578], [0.524, 10.036, 18.02], [5.072, 6.331, 22.168], [6.186, 4.581, 21.879], [7.657, 8.08, 23.27], [2.223, 9.692, 19.343], [5.911, 2.664, 18.148], [3.662, 1.081, 21.691], [7.537, 6.269, 19.864], [6.51, 6.331, 23.694], [3.703, 9.833, 23.648], [8.55, 7.94, 19.651], [3.661, 8.085, 21.691], [3.7, 8.294, 19.577], [7.659, 1.081, 23.268], [0.938, 1.08, 21.887], [10.325, 9.828, 22.172], [1.018, 8.25, 17.281], [8.585, 0.672, 16.091], [2.945, 1.343, 15.209], [5.072, 2.83, 22.169], [2.095, 7.054, 13.413], [1.723, 1.188, 17.956], [2.186, 2.76, 19.903], [0.936, 4.581, 21.891], [1.263, 6.328, 23.709], [3.705, 6.331, 23.645], [0.132, 0.245, 15.811], [6.51, 9.832, 23.696], [3.266, 6.902, 15.672], [9.852, 7.806, 14.802], [8.907, 4.587, 21.686], [3.659, 4.585, 21.688], [8.951, 6.33, 23.65], [2.352, 9.459, 15.182], [0.938, 8.075, 21.889], [4.488, 6.501, 17.131], [5.071, 9.832, 22.173], [6.872, 5.029, 15.623], [8.659, 9.441, 17.1], [6.188, 8.082, 21.879], [9.576, 1.236, 17.976], [6.363, 1.114, 13.403], [8.823, 5.332, 16.062], [10.13, 4.469, 14.093], [3.721, 5.98, 13.706], [10.064, 9.823, 19.845], [4.428, 4.39, 17.838], [8.252, 4.47, 19.507], [9.225, 7.174, 17.894], [1.259, 0.58, 14.251], [6.294, 9.214, 12.4], [1.382, 7.66, 15.157], [8.309, 7.681, 16.187], [5.164, 9.793, 14.866], [0.348, 3.272, 16.335], [6.975, 1.44, 16.959], [0.678, 6.333, 18.248], [1.832, 4.459, 18.221], [7.386, 6.642, 14.379], [2.867, 3.461, 16.072], [8.556, 7.75, 12.923], [9.852, 4.6, 18.403], [6.025, 4.381, 10.613]]}, "structure_after_r2SCAN": {"cell_angstrom": [10.5, 10.5, 29.0], "elements": "O O O O O Si Si O O O O O O O Si O O Si O O O Si Si Si Si O O Si O O O Si O Si O O O O O O O Si O O O Si O Si O O Si Si O O Si O Si O O Si Si O O O Si O Si O O Si O Si O O O O Hf Hf O Hf Hf O O O O O O O O Hf O O Hf Hf O Hf O Hf Hf O O O Hf O Hf Hf O Hf O Hf O O O O Hf O Hf Hf O Hf O Hf O Hf O O O O O O O O O O O O O O O Hf Hf Hf O O O O O O Zr O O Zr O Zr O Zr Zr O O O Zr O O La La O O", "tags": "00010000110000011110000101110100111110010010011010111110110100111001111021121221221111122221212221111121122211212212122211121112221211222121211211111111111111111111111", "positions_angstrom": [[8.595, 2.858, 5.291], [7.49, 2.323, 7.601], [4.572, 2.184, 7.886], [4.747, 7.048, 12.356], [8.938, 7.068, 8.542], [7.246, 3.088, 6.192], [4.482, 1.883, 6.296], [7.182, 4.684, 6.475], [8.558, 1.679, 14.263], [4.017, 0.398, 9.831], [0.291, 10.341, 7.956], [3.583, 8.041, 5.839], [9.866, 8.601, 6.25], [5.073, 6.066, 6.403], [10.054, 2.414, 5.893], [0.557, 4.631, 11.641], [3.401, 5.234, 10.065], [4.7, 1.793, 9.464], [6.694, 3.531, 14.276], [5.875, 2.416, 5.612], [7.478, 7.368, 6.441], [3.532, 6.531, 6.443], [8.811, 2.454, 8.523], [5.514, 8.027, 11.394], [6.568, 6.095, 6.978], [8.328, 3.582, 9.582], [2.102, 9.118, 10.46], [9.979, 4.701, 15.526], [2.935, 6.519, 7.964], [3.875, 2.819, 10.374], [10.207, 0.818, 5.555], [3.209, 9.513, 6.427], [4.136, 4.428, 12.485], [0.712, 8.924, 11.253], [0.584, 9.684, 12.662], [0.564, 5.844, 15.98], [9.045, 1.15, 9.435], [2.65, 5.409, 5.63], [6.499, 6.269, 8.599], [6.251, 1.874, 9.959], [4.184, 0.282, 6.051], [2.167, 3.931, 6.17], [0.856, 5.752, 9.389], [8.343, 9.506, 8.068], [10.048, 2.59, 7.503], [7.77, 6.588, 9.613], [4.591, 5.129, 15.306], [9.527, 10.202, 8.965], [8.845, 5.872, 10.668], [0.786, 3.398, 5.467], [4.358, 4.252, 10.948], [0.719, 3.924, 13.11], [9.95, 9.407, 10.297], [4.635, 8.465, 10.121], [0.02, 5.858, 10.758], [2.064, 4.099, 7.805], [3.444, 9.425, 9.603], [0.768, 2.319, 13.101], [1.741, 9.798, 5.831], [7.061, 3.162, 10.559], [8.673, 8.107, 7.273], [3.147, 9.31, 8.029], [0.235, 7.346, 11.415], [7.469, 9.622, 14.615], [6.144, 10.077, 13.764], [3.262, 2.797, 5.766], [2.335, 5.307, 8.876], [6.967, 7.494, 10.73], [7.718, 2.816, 11.971], [7.324, 2.311, 13.462], [2.356, 6.69, 18.498], [0.245, 10.005, 6.365], [3.268, 2.918, 23.476], [4.328, 2.907, 19.773], [6.933, 2.652, 19.46], [0.826, 2.918, 23.537], [8.076, 0.922, 19.515], [1.976, 4.667, 23.111], [8.476, 8.167, 21.522], [3.645, 10.304, 16.132], [9.887, 6.416, 22.012], [8.516, 9.922, 23.473], [4.294, 6.434, 19.844], [6.688, 4.302, 17.428], [2.022, 4.456, 13.937], [4.276, 10.063, 19.916], [9.475, 2.808, 19.959], [8.516, 2.921, 23.475], [6.074, 2.919, 23.53], [1.974, 1.167, 23.11], [5.755, 1.169, 21.712], [3.963, 1.371, 17.559], [7.222, 4.668, 23.104], [3.021, 4.652, 19.433], [0.826, 9.915, 23.536], [9.889, 2.919, 22.007], [8.478, 1.175, 21.519], [0.19, 2.922, 18.381], [2.88, 1.137, 19.381], [7.077, 9.75, 19.493], [9.965, 6.701, 19.923], [6.174, 6.952, 16.615], [1.975, 8.166, 23.113], [3.991, 8.656, 17.45], [0.162, 10.071, 17.862], [4.637, 6.419, 22.002], [5.751, 4.669, 21.713], [7.222, 8.168, 23.105], [1.832, 9.753, 19.178], [5.563, 2.753, 18.017], [3.228, 1.169, 21.525], [7.156, 6.364, 19.677], [6.075, 6.42, 23.528], [3.268, 9.921, 23.482], [8.163, 8.046, 19.47], [3.226, 8.173, 21.526], [3.3, 8.372, 19.421], [7.225, 1.169, 23.102], [0.503, 1.168, 21.721], [9.89, 9.916, 22.006], [0.673, 8.272, 17.157], [8.288, 0.726, 16.034], [2.689, 1.391, 15.085], [4.638, 2.919, 22.004], [1.924, 7.114, 13.326], [1.363, 1.26, 17.822], [1.788, 2.837, 19.773], [0.501, 4.67, 21.725], [0.828, 6.416, 23.543], [3.271, 6.419, 23.479], [-0.148, 0.281, 15.738], [6.076, 9.92, 23.53], [3.018, 6.902, 15.6], [9.64, 7.864, 14.712], [8.473, 4.675, 21.52], [3.224, 4.673, 21.523], [8.516, 6.418, 23.484], [2.097, 9.51, 15.163], [0.503, 8.163, 21.724], [4.268, 6.552, 17.051], [4.637, 9.92, 22.007], [6.633, 5.086, 15.44], [8.497, 9.496, 17.059], [5.753, 8.17, 21.714], [9.223, 1.346, 17.841], [6.208, 1.116, 13.296], [8.572, 5.376, 15.871], [9.929, 4.54, 13.899], [3.522, 5.999, 13.635], [9.657, 9.913, 19.702], [4.087, 4.474, 17.717], [7.918, 4.576, 19.351], [8.858, 7.19, 17.745], [1.0, 0.625, 14.201], [6.185, 9.196, 12.357], [1.172, 7.696, 15.072], [8.039, 7.769, 16.039], [4.873, 9.836, 14.704], [0.057, 3.305, 16.148], [6.633, 1.438, 16.886], [0.311, 6.377, 18.107], [1.476, 4.509, 18.067], [7.175, 6.725, 14.21], [2.568, 3.504, 16.006], [8.463, 7.789, 12.814], [9.493, 4.644, 18.202], [5.98, 4.386, 10.593]]}, "run_times": ["melt and quench of 2 cells with the learned potential PET-MAD, 64 runs (167 atoms): 2,457 to 5,868 s each on 4 vCPUs (AMD EPYC, Intel Xeon).", "r²SCAN relaxation, 128 runs (167 atoms): 83 to 925 s each on 16 vCPUs (AMD EPYC, Intel Xeon).", "HSE06 single point, 4 runs (167 atoms): 431 to 597 s each on 16 vCPUs (AMD EPYC)."]}